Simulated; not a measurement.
{"formula": "Y2Pt9Ge", "space_group": "P4/mmm", "property": "relaxed structure and formation energy", "method": {"name": "r²SCAN", "program": "our DFT code", "known_error": "On alloys and other crystals with few anions or none in our tests, it missed measured formation enthalpies by 0.05 eV per atom and volumes by 1.5% on average. Its competing phases and elements may have used any of our builds. Put on one zero, their energies agreed within 0.13 meV per atom in nine of ten, but about one magnetic run in fifty ended in another state."}, "notes": ["A learned potential took the relaxation's first steps, and DFT finished it. No distortion of lower symmetry was looked for, except any that an order of spins or orbitals brings, so the crystal may be unstable against one.", "The values with spin–orbit coupling rest on a further run, with no atom moved. All the others leave it out. In our tests on six compounds, our DFT code and VASP differed by 0.01 eV per atom on average in the coupling's effect on the formation energy.", "The hull is built from a list of measured and predicted phases of these elements, in the same method. Most of those were relaxed by a learned potential and then loosely by DFT, which in a few left the potential's cell as it was.", "In our tests the cohesive energies of 22 transition metals missed by 0.4 eV per atom on average, and a compound carries its elements' errors in proportion.", "The states at the Fermi level are averaged over about 0.1 eV.", "A label such as Pt1 counts that element's sites, in the structure's order.", "The formation energy is relative to hcp Y (ferromagnetic in r²SCAN, unlike the real metal; the moments lower that metal by about 40 meV per Y atom), fcc Pt and diamond Ge.", "Our list of phases has no other structure of this formula, so none was compared."], "structure": {"cell": {"a": 4.066, "c": 12.003}, "sites": [["Y", "2g", 0, 0, 0.3297], ["Pt", "1c", 0.5, 0.5, 0], ["Pt", "2e", 0, 0.5, 0.5], ["Pt", "2h", 0.5, 0.5, 0.3255], ["Pt", "4i", 0, 0.5, 0.1537], ["Ge", "1a", 0, 0, 0]], "relaxed_in": "r²SCAN", "before_relaxation": {"source": "a calculated one from the Alexandria database", "space_group": "P4/mmm", "cell": {"a": 4.096, "c": 12.128}, "sites": [["Y", "2g", 0, 0, 0.3305], ["Pt", "1c", 0.5, 0.5, 0], ["Pt", "2e", 0, 0.5, 0.5], ["Pt", "2h", 0.5, 0.5, 0.3257], ["Pt", "4i", 0, 0.5, 0.1546], ["Ge", "1a", 0, 0, 0]]}}, "values": {"formation_energy_eV_per_atom": -0.775, "energy_above_hull_meV_per_atom": 77, "cohesive_energy_eV_per_atom": 6.05, "band_gap_eV": 0.0, "states_at_fermi_level_per_eV_per_atom": 0.52, "unenhanced_sommerfeld_coefficient_mJ_per_K2_per_mol_of_atoms": 1.23, "density_g_per_cm3": 16.79, "volume_Å3_per_atom": 16.54, "magnetic_order": "none", "formation_energy_with_spin_orbit_eV_per_atom": -0.732, "band_gap_with_spin_orbit_eV": 0.0, "states_at_fermi_level_with_spin_orbit_per_eV_per_atom": 0.58, "dimensions_of_bonding": 3, "is_polar": false, "nearest_neighbours_Å": {"Pt–Ge": 2.74, "Pt–Pt": 2.74, "Y–Pt": 2.88}, "neighbours": {"Y": "12 Pt (8 at 2.88 and 4 at 2.93 Å) [cuboctahedron]", "Pt1": "8 Pt at 2.74 Å and 4 Ge at 2.88 Å [cuboctahedron]", "Pt2": "8 Pt (4 at 2.88 and 4 at 2.92 Å) and 4 Y at 2.88 Å [cuboctahedron]", "Pt3": "4 Y at 2.88 Å and 8 Pt (4 at 2.90 and 4 at 2.92 Å) [cuboctahedron]", "Pt4": "8 Pt (2 at 2.74, 4 at 2.88 and 2 at 2.90 Å), 2 Ge at 2.74 Å and 2 Y at 2.93 Å [cuboctahedron]", "Ge": "12 Pt (8 at 2.74 and 4 at 2.88 Å) [cuboctahedron]"}, "shortest_distances_of_other_pairs_Å": {"Y–Ge": 3.96}, "lowest_mixture_of_other_formulas": [{"formula": "YPt5Ge", "space_group": "P4/mmm", "share_of_atoms": 0.583, "formation_energy_eV_per_atom": -0.842, "structure_is_by_analogy": true}, {"formula": "YPt5", "space_group": "P6/mmm", "share_of_atoms": 0.25, "formation_energy_eV_per_atom": -0.741, "structure_is_by_analogy": true}, {"formula": "YPt3", "space_group": "Pm-3m", "share_of_atoms": 0.167, "formation_energy_eV_per_atom": -1.057, "structure_is_from": "the Materials Project"}], "energy_above_that_mixture_meV_per_atom": 77}, "notes_on_the_results": {"notes": ["No lower state came from starting with parallel spins."]}, "run_times": {"relaxation_and_ground_state": ["The learned potential PET-MAD, first guess at the structure, which DFT may not use (12 atoms): 7 s on 4 vCPUs (AMD EPYC).", "Our DFT code, r²SCAN single point, 5 runs (12 atoms): from 13 s (144 k-points, light settings) to 29 s (432 k-points) on 4 vCPUs (Intel Xeon), summing to 1.8 min.", "Our DFT code, r²SCAN relaxation (12 atoms, 196 k-points, 5 steps): 13 s on 16 vCPUs (Intel Xeon).", "Our DFT code, r²SCAN single point with band energies (12 atoms, 256 k-points, bands at 115 k-points): 14 s on 16 vCPUs (Intel Xeon).", "Our DFT code, r²SCAN single point with density of states (12 atoms, 147 k-points, 1,176-point k-mesh for the density of states): 13 s on 16 vCPUs (Intel Xeon).", "Our DFT code, r²SCAN+SOC single point with density of states (12 atoms, 147 k-points, 1,176-point k-mesh for the density of states): 22 s on 16 vCPUs (AMD EPYC).", "Together these used 24 vCPU-minutes."]}}